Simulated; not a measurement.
{"formula": "MgCdSi2As4", "space_group": "I-4", "property": "point defect", "of": {"defect": "Li on Cd's site"}, "method": {"name": "r²SCAN supercell at one k-point, searched from several starting structures in PBEsol, corrected for its size, and set against HSE06's band edges", "program": "VASP 6.6.1, with our DFT code for the band edges and the permittivity, and pydefect 0.10.1 for the correction", "known_error": "Twenty-four acceptors' levels were 0.26 eV from measured ones on average, and mostly too deep; formation energies were 0.5 eV off for Schottky and Frenkel pairs, nearly all in halides, and a like calculation of neutral oxygen vacancies was 0.8 eV off."}, "notes": ["Charges from +1 to −1 were calculated, in a supercell of 48 atoms whose images lie 10.8 Å apart. There, at one mean-value k-point, away from Γ, VASP relaxed eight defect structures with PBEsol, and then, with r²SCAN, the best at each charge that the defect held. A relaxation stops, often at its first step in the second functional, once it is predicted to gain under 4 meV more in the first or 8 meV in the second, and that gain is counted. One that runs out of steps may have up to 50 meV left. The size correction (after Kumagai and Oba) uses a static permittivity of 12.0 to 12.3 by axis.", "Only the nearest neighbours are listed, so longer bonds may be left out.", "The remaining notes are on the crystal's structure and ground state.", "The gap in r²SCAN is typically 20 to 30% too narrow, by our tests."], "caution": "Some of these results are doubtful; see the notes after them.", "structure": {"cell": {"a": 5.913, "c": 10.823}, "sites": [["Mg", "2a", 0, 0, 0], ["Cd", "2c", 0, 0.5, 0.25], ["Si", "2b", 0, 0, 0.5], ["Si", "2d", 0, 0.5, 0.75], ["As", "8g", 0.2114, 0.2535, 0.6229]], "relaxed_in": "r²SCAN", "starting_structure": "a calculated one from the Open Quantum Materials Database"}, "values": {"host_band_gap_eV": 1.88, "stable_charges": [0, -1], "transition_levels": [{"charges": "0/-1", "above_valence_band_eV": 0.03, "below_conduction_band_eV": 1.85, "kind": "shallow acceptor"}], "formation_energy_with_fermi_level_at_valence_band_top_eV": {"0": 1.06, "-1": 1.09}, "formation_energy_with_fermi_level_in_mid_gap_eV": 0.15, "growth_for_these_energies": {"favours_the_defect": "most", "chemical_potentials_from_elements_at_0_K_eV": {"Li": -1.23, "Cd": -0.48}, "in_equilibrium_with": ["solid SiAs (structure by analogy)", "solid SiAs₂ from the Materials Project", "solid LiMgAs from the Materials Project"]}}, "ground_state": {"method": "r²SCAN", "program": "our DFT code", "energy_above_hull_meV_per_atom": 0, "magnetic_order": "none"}, "notes_on_the_results": {"notes": ["Aligned by the mean electrostatic potential, HSE06's valence-band top lies 0.21 eV below r²SCAN's, and its conduction-band bottom 0.10 eV above r²SCAN's, whose gap is 1.57 eV with the supercell's settings. Unless it is said below, a deep level stays put while those edges move, so its depth changes by that edge's shift.", "The level (0/−1) is shallow: no deeper state of its hole was found by a search that began in PBEsol, and a hydrogen-like model with a calculated band mass of 0.36 free-electron masses binds it by roughly 0.033 eV.", "At a charge of −1, it has 4 As at 2.54 Å, where Cd had 4 As at 2.66 Å.", "With the Fermi level at the valence-band top, the formation energy is 1.51 eV at a charge of +1. By these runs that charge is never stable, and in a larger cell the defect may not keep it.", "With the Fermi level less than 0.79 eV below the conduction-band bottom its energy is below zero, so it would form until it had pushed the Fermi level back."]}, "run_times": {"this_property": ["Our DFT code, r²SCAN single point (8 atoms, 4×4×4 k-mesh): 8 s on 4 vCPUs (Intel Xeon 6975P-C).", "Our DFT code, HSE06 single point with band energies (8 atoms, 4×4×4 k-mesh, bands at 4 k-points): 51 s on 16 vCPUs (Intel Xeon).", "Our DFT code, r²SCAN single point with band energies (8 atoms, 5×5×5 k-mesh, bands at 4 k-points): 10 s on 4 vCPUs (Intel Xeon Platinum 8259CL).", "Our DFT code, r²SCAN DFPT Γ-point phonons, permittivity and Born charges with their ground state (8 atoms, 75 k-points, 7×7×7 k-mesh for the density and further k-points of its own for the field's response): 2.8 min on 4 vCPUs (Intel Xeon 6975P-C).", "pydefect, finite-size charge corrections, 10 runs: 2 to 3 s each on 4 vCPUs (AMD EPYC), summing to 28 s.", "Its runs, timed or not, include those on the perfect crystal, and any on an element, but not those behind its hull of competing phases."]}}